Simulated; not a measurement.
{"material": "amorphous SiO₂/largely crystalline HfO₂ with an oxide layer of 75% Sr and 25% Sc", "family": "dipole layers between amorphous silica and largely crystalline hafnia", "design": {"dopant": "Sc", "codopant": "Sr", "share": 75}, "added_cations_1e14_per_cm2": {"Sc": 1.81, "Sr": 5.44}, "method": "Learned potentials made this structure. NEP89 quenched the two films, and PET-MAD relaxed them, and then, with every mass set to 25 u, melted the middle of the stack at 5000 K, held it at 3200 K for 4.5 ps, cooled it to 1400 K in 9 ps and then to 100 K, and relaxed it. r²SCAN at 500 eV (PAW, Γ point, dipole correction) then relaxed it for up to 12 steps, towards 0.12 eV/Å. Atoms tagged 0 stayed where the potentials put them, and those tagged 2 moved as one body. The undoped stacks' and crystalline oxides' values were calculated beforehand in the DFT code, with the same PAW files. A threshold shift is the vacuum step of a blank, which is the same stack with a layer of HfO₂, less this stack's.", "check_against_measurements": "This method missed its check: for six elements, differences between mean shifts were 0.32 V off, where 0.25 was allowed and predicting no change gives 0.44. That supports a large change's direction, and not its size. The other quantities are unchecked. Measured with Sc alone, in other stacks: −0.05 V for a whole film of its oxide, with fixed charge taken out (Adachi et al., ECS Transactions 11(4), 157, 2007). Measured with Sr alone, in other stacks: the most negative of five caps of unknown dose (Kirsch et al., Applied Physics Letters, 2008), whose shifts were 0.25 to 0.6 V in size (Sivasubramani et al., VLSI Symposium 2007).", "limits": "There is no silicon channel, gate metal or fixed charge, and the layer was put at the interface by hand. The potentials have no explicit long-range electrostatics. PET-MAD's energies favour large dipoles more than r²SCAN's do, so it probably exaggerates differences between layers. The slab's free faces can set its gap. The melt's height is fixed by an assumed volume for each oxide, which the added thickness mostly repeats.", "note": "This is one small glass. Its step scatters from glass to glass by 0.6 to 1.2 V, depending on the layer, so only the mean of many is a prediction. A state's shares are as the DFT code divides it among the atoms, and another division would give other shares.", "zero_of_the_shifts": "The blank only adds HfO₂ to HfO₂, which should shift nothing, yet its vacuum step lies 0.26 ± 0.05 V from that of the stack with no layer, for an unknown cause. So the zero of these shifts is unsure by about that much, and those from the blank were mostly more negative than the measured ones.", "threshold_shift_of_all_cells_V": {"mean": -0.955, "standard_error": 0.077, "cells": 127, "mean_from_the_stack_with_no_layer": -0.691}, "r2SCAN": {"vacuum_step_hafnia_less_silica_eV": -1.723, "slab_gap_eV": 3.837, "highest_filled_state_shares": {"O": 0.93, "Si": 0.01, "Hf": 0.03, "Sc": 0.0, "Sr": 0.02}, "lowest_empty_state_shares": {"O": 0.39, "Si": 0.0, "Hf": 0.61, "Sc": 0.0, "Sr": 0.0}, "threshold_shift_V": 0.101, "largest_force_left_eV_per_angstrom": 0.101, "dopants": {"Sc": {"effective_coordination_number": 5.68, "oxygen_bond_angstrom": 2.098, "share_of_its_oxygens_on_Si": 0.2, "share_of_its_oxygens_on_Hf": 0.8}, "Sr": {"effective_coordination_number": 4.95, "oxygen_bond_angstrom": 2.529, "share_of_its_oxygens_on_Si": 0.43, "share_of_its_oxygens_on_Hf": 0.57}}, "Si_O_Si_bridges": 46, "oxygens_on_one_Si": 5, "O_O_bonds": 0}, "structure_from_the_learned_potentials": {"cell_angstrom": [10.5, 10.5, 29.0], "elements": "O Si O Si O O O Si Si Si Si O O O O O O O Si O O O O O O O O Si Si O O O Si Si Si Si O O O O O Si O Si Si O O Si O O O Si Si Si O O Si O O O O O O O O O O Si Si O O Si O O O O Hf O Hf O Hf O O O O O O O Hf O O O O Hf O Hf Hf Hf Hf Hf O O O O O O O O Hf Hf O O O O O O O O Hf Hf O O Hf O Hf O O Hf O Hf O Hf O O Hf O Hf O Hf Hf O Hf O O Sc O Sr Sc O Sr O Sr O Sr O O Sr O Sr O O", "tags": "11100011011101111000110011011101001011001111000111100000000100000100000112211211111112122112122122112222121111211122211212222222211211212212112211111111111111111", "positions_angstrom": [[8.447, 5.784, 12.268], [3.475, 2.651, 13.196], [6.313, 2.423, 9.986], [8.991, 2.382, 6.47], [5.299, 9.043, 7.369], [9.316, 6.219, 5.384], [2.15, 3.427, 12.605], [9.581, 1.405, 11.697], [4.609, 7.704, 7.952], [2.01, 6.732, 12.49], [5.987, 2.426, 11.595], [1.989, 9.899, 10.406], [9.418, 9.768, 7.732], [8.988, 1.693, 13.17], [7.242, 5.19, 9.909], [3.288, 6.66, 11.515], [4.335, 5.177, 9.628], [3.86, 3.095, 8.257], [1.38, 1.75, 6.829], [6.755, 5.609, 5.376], [4.037, 3.102, 14.673], [4.738, 7.691, 9.602], [10.026, 8.776, 5.383], [5.055, 3.831, 6.118], [6.948, 3.689, 12.144], [8.581, 1.244, 10.347], [8.08, 2.36, 7.824], [4.584, 6.402, 10.619], [9.773, 6.442, 11.503], [10.421, 0.003, 11.866], [10.437, 7.407, 7.582], [6.052, 1.006, 12.323], [5.292, 5.45, 6.05], [2.692, 6.386, 6.401], [2.502, 0.663, 9.526], [8.342, 5.941, 9.01], [5.793, 6.15, 11.689], [9.677, 5.891, 9.96], [0.071, 2.704, 6.742], [8.96, 0.892, 5.766], [1.981, 4.13, 9.908], [1.682, 3.027, 11.082], [9.782, 8.007, 11.904], [0.555, 9.141, 11.253], [9.948, 10.167, 6.233], [8.339, 5.241, 7.569], [8.464, 3.611, 5.551], [7.475, 1.584, 9.183], [1.645, 8.386, 12.351], [2.672, 1.769, 10.699], [4.541, 3.044, 12.022], [4.161, 2.634, 6.735], [5.199, 0.071, 7.884], [8.218, 5.172, 5.95], [0.951, 0.298, 6.231], [2.693, 2.35, 6.064], [10.4, 7.28, 5.951], [2.547, 5.174, 7.494], [3.906, 0.121, 8.862], [0.063, 8.698, 9.77], [8.208, 7.57, 8.851], [5.4, 6.366, 7.417], [3.919, 6.022, 5.367], [6.625, 0.3, 8.592], [1.715, 1.569, 8.392], [0.133, 2.573, 11.165], [4.995, 1.237, 6.758], [9.597, 8.398, 8.581], [3.162, 4.442, 8.822], [3.12, 7.67, 7.295], [1.366, 6.71, 5.549], [7.11, 5.174, 11.534], [2.58, 4.661, 17.743], [1.862, 9.888, 23.629], [1.863, 6.39, 23.633], [7.629, 2.929, 16.348], [3.901, 4.696, 19.45], [1.861, 2.888, 23.629], [6.784, 9.868, 17.889], [10.308, 6.383, 19.76], [4.238, 1.192, 19.451], [0.035, 4.381, 17.896], [2.969, 9.766, 19.328], [2.83, 6.538, 19.498], [7.838, 7.876, 18.334], [4.267, 4.64, 21.62], [7.829, 5.034, 18.367], [9.517, 4.646, 21.618], [3.013, 8.139, 23.205], [5.429, 6.434, 19.888], [0.206, 9.948, 20.011], [9.521, 8.138, 21.62], [0.037, 6.372, 16.203], [3.01, 1.138, 23.202], [6.788, 1.141, 21.816], [1.225, 6.326, 17.745], [0.427, 9.888, 22.1], [5.678, 6.39, 22.104], [4.085, 8.141, 19.567], [9.494, 8.32, 19.425], [9.514, 1.145, 21.617], [1.542, 4.64, 21.815], [9.554, 9.892, 23.568], [9.552, 2.893, 23.569], [5.244, 4.61, 17.902], [9.555, 6.39, 23.575], [2.096, 9.933, 16.045], [2.248, 6.378, 14.003], [3.915, 8.88, 16.024], [9.413, 4.481, 19.492], [6.792, 4.641, 21.814], [4.223, 8.384, 14.256], [0.225, 2.881, 19.984], [2.95, 1.308, 17.823], [4.264, 1.14, 21.619], [7.114, 6.39, 23.632], [4.304, 9.891, 23.577], [1.428, 2.496, 16.049], [6.691, 3.124, 18.096], [8.259, 1.14, 23.201], [5.432, 9.865, 19.967], [4.304, 6.388, 23.573], [8.264, 8.139, 23.204], [1.547, 8.139, 21.813], [3.01, 4.638, 23.203], [7.111, 2.892, 23.63], [6.794, 8.139, 21.815], [5.674, 2.891, 22.103], [7.113, 9.889, 23.63], [9.494, 1.151, 19.567], [0.136, 1.153, 17.931], [5.675, 9.889, 22.104], [8.215, 2.713, 19.369], [7.818, 10.366, 16.36], [0.424, 2.89, 22.1], [5.222, 8.307, 17.734], [8.262, 4.64, 23.203], [1.538, 1.139, 21.813], [1.541, 2.901, 18.03], [0.426, 6.391, 22.104], [5.429, 2.952, 19.962], [6.432, 6.453, 17.938], [4.269, 8.146, 21.622], [4.301, 2.89, 23.572], [1.49, 10.094, 18.061], [5.877, 1.23, 18.146], [0.827, 8.11, 14.881], [3.062, 1.364, 15.654], [2.923, 2.932, 19.66], [3.972, 5.431, 15.421], [0.719, 5.876, 11.976], [9.742, 1.508, 15.53], [3.121, 1.093, 13.552], [3.981, 9.762, 12.235], [6.453, 6.202, 16.043], [0.411, 8.336, 18.027], [6.533, 1.265, 14.688], [4.774, 0.17, 15.966], [8.597, 5.13, 15.668], [8.238, 10.13, 19.284], [2.718, 7.306, 16.753]]}, "structure_after_r2SCAN": {"cell_angstrom": [10.5, 10.5, 29.0], "elements": "O Si O Si O O O Si Si Si Si O O O O O O O Si O O O O O O O O Si Si O O O Si Si Si Si O O O O O Si O Si Si O O Si O O O Si Si Si O O Si O O O O O O O O O O Si Si O O Si O O O O Hf O Hf O Hf O O O O O O O Hf O O O O Hf O Hf Hf Hf Hf Hf O O O O O O O O Hf Hf O O O O O O O O Hf Hf O O Hf O Hf O O Hf O Hf O Hf O O Hf O Hf O Hf Hf O Hf O O Sc O Sr Sc O Sr O Sr O Sr O O Sr O Sr O O", "tags": "11100011011101111000110011011101001011001111000111100000000100000100000112211211111112122112122122112222121111211122211212222222211211212212112211111111111111111", "positions_angstrom": [[8.359, 5.958, 12.294], [3.599, 3.083, 12.964], [6.372, 2.573, 9.82], [8.991, 2.382, 6.47], [5.299, 9.043, 7.369], [9.316, 6.219, 5.384], [2.161, 3.669, 12.434], [9.588, 1.479, 11.603], [4.609, 7.704, 7.952], [1.941, 6.856, 12.505], [5.971, 2.639, 11.385], [1.938, 9.976, 10.36], [9.418, 9.768, 7.732], [9.017, 1.911, 13.032], [7.187, 5.301, 9.918], [3.16, 6.607, 11.479], [4.312, 5.217, 9.613], [3.86, 3.095, 8.257], [1.38, 1.75, 6.829], [6.755, 5.609, 5.376], [4.297, 3.708, 14.303], [4.689, 7.722, 9.604], [10.026, 8.776, 5.383], [5.055, 3.831, 6.118], [6.941, 3.808, 12.098], [8.572, 1.246, 10.301], [8.08, 2.36, 7.824], [4.488, 6.444, 10.621], [9.72, 6.554, 11.512], [10.413, 0.08, 11.845], [10.437, 7.407, 7.582], [6.018, 1.249, 12.143], [5.292, 5.45, 6.05], [2.692, 6.386, 6.401], [2.505, 0.699, 9.501], [8.342, 5.941, 9.01], [5.701, 6.233, 11.709], [9.647, 5.891, 10.01], [0.071, 2.704, 6.742], [8.96, 0.892, 5.766], [1.916, 4.156, 9.806], [1.68, 3.08, 10.991], [9.721, 8.128, 11.849], [0.538, 9.224, 11.192], [9.948, 10.167, 6.233], [8.339, 5.241, 7.569], [8.464, 3.611, 5.551], [7.481, 1.592, 9.137], [1.622, 8.482, 12.24], [2.69, 1.813, 10.675], [4.532, 3.34, 11.65], [4.161, 2.634, 6.735], [5.199, 0.071, 7.884], [8.218, 5.172, 5.95], [0.951, 0.298, 6.231], [2.693, 2.35, 6.064], [10.4, 7.28, 5.951], [2.547, 5.174, 7.494], [3.906, 0.121, 8.862], [0.098, 8.678, 9.737], [8.208, 7.57, 8.851], [5.4, 6.366, 7.417], [3.919, 6.022, 5.367], [6.625, 0.3, 8.592], [1.715, 1.569, 8.392], [0.15, 2.604, 11.041], [4.995, 1.237, 6.758], [9.597, 8.398, 8.581], [3.162, 4.442, 8.822], [3.12, 7.67, 7.295], [1.366, 6.71, 5.549], [7.049, 5.319, 11.531], [2.81, 5.567, 17.416], [2.126, 10.838, 23.244], [2.126, 7.34, 23.248], [7.851, 3.885, 15.93], [4.156, 5.608, 19.089], [2.124, 3.837, 23.245], [6.956, 10.79, 17.491], [10.541, 7.306, 19.349], [4.541, 2.12, 19.102], [0.282, 5.245, 17.526], [3.208, 10.653, 19.052], [3.065, 7.429, 19.203], [8.053, 8.814, 17.953], [4.531, 5.59, 21.235], [8.066, 5.957, 18.014], [9.78, 5.596, 21.234], [3.276, 9.089, 22.82], [5.688, 7.344, 19.526], [0.444, 10.883, 19.635], [9.784, 9.088, 21.235], [0.137, 7.308, 15.951], [3.273, 2.088, 22.817], [7.051, 2.091, 21.431], [1.377, 7.19, 17.441], [0.69, 10.838, 21.715], [5.941, 7.34, 21.719], [4.299, 9.016, 19.213], [9.702, 9.268, 19.03], [9.777, 2.094, 21.232], [1.806, 5.59, 21.43], [9.817, 10.842, 23.183], [9.815, 3.842, 23.185], [5.472, 5.523, 17.5], [9.818, 7.34, 23.19], [2.413, 10.738, 15.823], [2.27, 6.707, 14.026], [4.148, 9.596, 15.748], [9.655, 5.388, 19.108], [7.055, 5.591, 21.429], [4.236, 8.912, 14.008], [0.478, 3.801, 19.616], [3.216, 2.169, 17.546], [4.527, 2.089, 21.235], [7.378, 7.339, 23.248], [4.568, 10.841, 23.192], [1.783, 3.315, 15.738], [6.956, 4.074, 17.689], [8.522, 2.09, 22.816], [5.7, 10.81, 19.572], [4.568, 7.337, 23.188], [8.527, 9.089, 22.819], [1.81, 9.089, 21.429], [3.273, 5.587, 22.819], [7.374, 3.842, 23.246], [7.058, 9.088, 21.431], [5.937, 3.841, 21.718], [7.376, 10.838, 23.245], [9.718, 2.069, 19.19], [0.393, 2.065, 17.582], [5.938, 10.839, 21.72], [8.475, 3.635, 18.95], [8.112, 11.306, 16.075], [0.688, 3.84, 21.716], [5.43, 9.13, 17.419], [8.525, 5.59, 22.818], [1.802, 2.089, 21.428], [1.807, 3.796, 17.694], [0.69, 7.341, 21.719], [5.698, 3.914, 19.589], [6.683, 7.369, 17.569], [4.532, 9.095, 21.238], [4.564, 3.839, 23.187], [1.733, 10.984, 17.79], [6.137, 2.201, 17.773], [1.143, 8.923, 14.65], [3.385, 2.092, 15.474], [3.189, 3.847, 19.317], [4.23, 6.106, 15.171], [0.609, 5.98, 12.116], [9.986, 2.409, 15.266], [3.326, 1.552, 13.447], [4.086, 10.19, 12.042], [6.662, 7.142, 15.672], [0.629, 9.263, 17.664], [6.813, 2.008, 14.346], [5.16, 0.826, 15.78], [8.754, 6.106, 15.138], [8.467, 11.065, 18.887], [2.908, 8.15, 16.503]]}, "run_times": ["melt and quench of 2 cells with the learned potential PET-MAD, 64 runs (161 atoms): 1,983 to 5,101 s each on 4 vCPUs (AMD EPYC, Intel Xeon).", "r²SCAN relaxation, 127 runs (161 atoms): 94 to 748 s each on 16 vCPUs (AMD EPYC, Intel Xeon).", "HSE06 single point, 4 runs (161 atoms): 388 to 964 s each on 16 vCPUs (AMD EPYC, Intel Xeon)."]}